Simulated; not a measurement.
{"material": "amorphous Ti₀.₅Zr₀.₅O₁.₄₅N₀.₃₆ on GaN", "family": "amorphous insulators on GaN and silicon carbide", "design": {"channel": "GaN", "host": "Zr", "guest": "Ti", "share": 0.5, "nitrogen": 0.2}, "what": "one cell of amorphous Ti₀.₅Zr₀.₅O₁.₄₅N₀.₃₆", "formula": "Ti19Zr19N14O55", "method": "Quenched from the melt with the learned potential PET-MAD, which also gave the vibrations, and relaxed with its cell in r²SCAN (our DFT code). The gap with vibrations is from one snapshot, so its difference from the gap at rest is noisy. A gap is at Γ. It passes over one filled level for every 20 anions, and up to as many empty ones that are spread over fewer than ten atoms. The optical permittivity is from r²SCAN in VASP.", "check_against_measurements": {"summary": "Barriers for holes were compared with 18 photoemission values from three groups, mostly of simple oxides on GaN. A change of insulator within one group's values was 0.63 eV off, against 1.03 eV for predicting no change, but among the metal oxides alone it was hardly better than predicting no change. Barriers for electrons failed the same check (1.6 eV off, no better than no change), and oxynitrides, the interface's own dipole and the other properties are unchecked.", "properties": {"barrier for holes": {"bar": "missed, with an error in a change of 0.63 eV, where 0.5 was allowed and predicting no change gives 1.03", "least_change_taken_as_resolved": "0.65 eV"}}, "failed": {"barrier for electrons": "an error in a change of 1.63 eV, against a bar of 0.50 and 1.60 for predicting no change"}}, "known_limit": "Against 12 measured cases on GaN and SiC, ten of this method's conduction edges were within about 0.8 eV, as often high as low. MgO's was about 3 eV too low, and that of an oxide of Al and Ti 1.5 eV too high. So a change in the barrier for electrons between insulators was no better than predicting none.", "caveats": ["By our own rule, a cell is partly crystallised if its cations' strongest Bragg peak is over half a perfect crystal's. Glassy ones have 0.15 to 0.4 of it, and some lie between.", "The hybrid's gaps of these glasses can miss those of real films by about 2 eV either way. Silica's is 9.9 eV against a measured 8.9 (Afanas'ev and Stesmans, 2000), and MgO's barriers on GaN are 2.3 eV for holes and 0.1 for electrons, against a measured 1.2 and 2.8 (Supardan and colleagues, 2019)."], "quench_ps": 14.7, "partly_crystallised": false, "density_g_cm3": 4.686, "optical_permittivity_zz": 5.905, "gap_ev": {"r2scan": 2.678, "hse06": 3.648, "dielectric_dependent_pbe0": 3.73, "dielectric_dependent_pbe0_with_vibrations": 3.629}, "cations": {"Ti": {"anions_around": 5.474, "median_bond_angstrom": 1.958}, "Zr": {"anions_around": 6.632, "median_bond_angstrom": 2.164}}, "largest_force_left_ev_angstrom": 0.054, "structure_from_learned_potential": {"lattice_angstrom": [[10.994, 0.0, 0.0], [0.0, 10.994, 0.0], [0.0, 0.0, 10.994]], "sites_fractional": [["O", 0.813, 0.072, 0.3845], ["Zr", 0.2135, 0.0721, 0.7761], ["O", 0.9298, 0.8308, 0.8686], ["O", 0.5241, 0.0163, 0.9138], ["Ti", 0.8216, 0.6905, 0.5674], ["Ti", 0.7726, 0.7187, 0.8549], ["Ti", 0.6867, 0.3214, 0.0149], ["Ti", 0.6062, 0.6811, 0.3931], ["Ti", 0.4994, 0.9893, 0.7452], ["Zr", 0.4288, 0.314, 0.7744], ["N", 0.224, 0.2649, 0.7728], ["O", 0.356, 0.1734, 0.067], ["O", 0.466, 0.7789, 0.3493], ["O", 0.2341, 0.1206, 0.3029], ["O", 0.0696, 0.162, 0.4526], ["O", 0.9474, 0.5874, 0.6339], ["O", 0.7468, 0.9935, 0.1913], ["Zr", 0.6699, 0.9793, 0.0247], ["O", 0.2835, 0.5689, 0.1071], ["O", 0.625, 0.4749, 0.0638], ["O", 0.4734, 0.1498, 0.305], ["O", 0.7189, 0.7941, 0.438], ["O", 0.1263, 0.5246, 0.795], ["Ti", 0.3463, 0.2328, 0.217], ["O", 0.3903, 0.7731, 0.0267], ["N", 0.8082, 0.0513, 0.9159], ["O", 0.5157, 0.5142, 0.3987], ["O", 0.0463, 0.601, 0.392], ["O", 0.489, 0.8419, 0.6496], ["N", 0.7984, 0.7967, 0.6915], ["O", 0.499, 0.6291, 0.1734], ["O", 0.8309, 0.487, 0.4569], ["Zr", 0.3291, 0.717, 0.2088], ["Zr", 0.9903, 0.743, 0.0691], ["Zr", 0.6696, 0.1535, 0.3002], ["O", 0.8084, 0.3914, 0.8964], ["O", 0.4374, 0.3741, 0.2104], ["N", 0.588, 0.3135, 0.8719], ["O", 0.1702, 0.4493, 0.5565], ["Zr", 0.7305, 0.9588, 0.5233], ["O", 0.2047, 0.8312, 0.44], ["Ti", 0.002, 0.4739, 0.4855], ["O", 0.7018, 0.5987, 0.2855], ["O", 0.9785, 0.9339, 0.0835], ["N", 0.4377, 0.1405, 0.679], ["O", 0.747, 0.3673, 0.6472], ["O", 0.6092, 0.2314, 0.4847], ["Zr", 0.3457, 0.4875, 0.4857], ["Ti", 0.1779, 0.0209, 0.4301], ["N", 0.0079, 0.3808, 0.3344], ["Zr", 0.9842, 0.0941, 0.9769], ["Zr", 0.5434, 0.6523, 0.985], ["Ti", 0.9084, 0.9732, 0.2387], ["N", 0.3349, 0.9387, 0.8092], ["O", 0.1817, 0.0795, 0.9655], ["Zr", 0.8423, 0.4664, 0.2639], ["Zr", 0.0302, 0.6934, 0.7712], ["O", 0.6507, 0.6154, 0.5519], ["Ti", 0.046, 0.7795, 0.3689], ["O", 0.1133, 0.4626, 0.0185], ["O", 0.3349, 0.4011, 0.9223], ["Zr", 0.3087, 0.8269, 0.6016], ["Zr", 0.3639, 0.9607, 0.008], ["O", 0.8786, 0.0394, 0.6045], ["N", 0.419, 0.625, 0.84], ["O", 0.8416, 0.3552, 0.1125], ["Zr", 0.2571, 0.5814, 0.9294], ["Ti", 0.8566, 0.9716, 0.7754], ["O", 0.9434, 0.7878, 0.4952], ["O", 0.2786, 0.5648, 0.3373], ["Ti", 0.506, 0.6162, 0.6992], ["O", 0.5887, 0.0086, 0.4215], ["N", 0.193, 0.3182, 0.1886], ["O", 0.3537, 0.0059, 0.4757], ["Ti", 0.5557, 0.4788, 0.2236], ["Ti", 0.94, 0.4482, 0.0031], ["Zr", 0.1305, 0.5087, 0.2167], ["Ti", 0.0077, 0.1349, 0.6182], ["Ti", 0.1244, 0.3812, 0.7054], ["Ti", 0.6873, 0.4246, 0.7851], ["O", 0.6835, 0.3552, 0.3038], ["O", 0.9791, 0.1389, 0.1856], ["N", 0.6548, 0.5991, 0.8138], ["O", 0.6712, 0.0008, 0.6954], ["Ti", 0.0786, 0.2252, 0.2872], ["O", 0.9919, 0.3081, 0.6369], ["N", 0.9504, 0.5612, 0.1449], ["Zr", 0.2051, 0.2884, 0.9918], ["N", 0.6775, 0.789, 0.9768], ["N", 0.4977, 0.4433, 0.6539], ["O", 0.1273, 0.7161, 0.9459], ["O", 0.6526, 0.1893, 0.1095], ["Ti", 0.4532, 0.164, 0.5058], ["O", 0.5125, 0.9684, 0.1363], ["O", 0.3689, 0.6486, 0.5788], ["O", 0.165, 0.7703, 0.6926], ["O", 0.1312, 0.7179, 0.2027], ["Zr", 0.4397, 0.9599, 0.3058], ["O", 0.9144, 0.8002, 0.2497], ["O", 0.3003, 0.9039, 0.1956], ["Zr", 0.6551, 0.4128, 0.5018], ["O", 0.0179, 0.2749, 0.9613], ["O", 0.9031, 0.614, 0.9218], ["O", 0.0452, 0.9562, 0.3456], ["O", 0.1573, 0.0256, 0.6024], ["O", 0.3619, 0.2969, 0.4759], ["N", 0.0143, 0.0678, 0.7844]]}, "structure_after_r2scan": {"lattice_angstrom": [[11.188, 0.202, 0.129], [0.202, 10.679, 0.077], [0.129, 0.077, 11.034]], "sites_fractional": [["O", 0.8137, 0.0688, 0.3825], ["Zr", 0.2064, 0.0691, 0.7781], ["O", 0.9213, 0.8331, 0.8734], ["O", 0.5217, 0.0185, 0.9142], ["Ti", 0.8269, 0.6855, 0.5643], ["Ti", 0.7711, 0.7149, 0.8545], ["Ti", 0.6891, 0.3193, 0.0112], ["Ti", 0.6087, 0.6831, 0.3982], ["Ti", 0.4995, 0.9829, 0.7499], ["Zr", 0.436, 0.3143, 0.7772], ["N", 0.2279, 0.2647, 0.7698], ["O", 0.3543, 0.1691, 0.0674], ["O", 0.4651, 0.7744, 0.3563], ["O", 0.2408, 0.1216, 0.3103], ["O", 0.0617, 0.1571, 0.4503], ["O", 0.9573, 0.5837, 0.6302], ["O", 0.7483, 0.996, 0.1895], ["Zr", 0.6652, 0.9838, 0.0289], ["O", 0.2806, 0.5679, 0.1051], ["O", 0.623, 0.4751, 0.0636], ["O", 0.474, 0.1483, 0.3064], ["O", 0.7229, 0.7925, 0.4402], ["O", 0.1359, 0.5307, 0.7908], ["Ti", 0.3462, 0.2353, 0.2161], ["O", 0.3843, 0.773, 0.0255], ["N", 0.8025, 0.0639, 0.9171], ["O", 0.5176, 0.5149, 0.4017], ["O", 0.0501, 0.5997, 0.3903], ["O", 0.4887, 0.8235, 0.6586], ["N", 0.8081, 0.7914, 0.6917], ["O", 0.4943, 0.63, 0.1729], ["O", 0.8349, 0.493, 0.4562], ["Zr", 0.3243, 0.7148, 0.2098], ["Zr", 0.9857, 0.747, 0.0632], ["Zr", 0.6662, 0.1518, 0.3003], ["O", 0.8059, 0.3902, 0.8942], ["O", 0.4384, 0.3747, 0.2139], ["N", 0.5907, 0.3094, 0.8733], ["O", 0.1726, 0.447, 0.5515], ["Zr", 0.7356, 0.9593, 0.5248], ["O", 0.202, 0.8293, 0.4428], ["Ti", 0.0036, 0.4663, 0.4838], ["O", 0.6968, 0.6, 0.2822], ["O", 0.9751, 0.9388, 0.0813], ["N", 0.4466, 0.1375, 0.6787], ["O", 0.7544, 0.3599, 0.6445], ["O", 0.6111, 0.2265, 0.4851], ["Zr", 0.3452, 0.4889, 0.4822], ["Ti", 0.1785, 0.0162, 0.4311], ["N", 0.007, 0.3788, 0.3309], ["Zr", 0.9773, 0.0996, 0.9741], ["Zr", 0.5423, 0.6525, 0.9861], ["Ti", 0.908, 0.9781, 0.2411], ["N", 0.3364, 0.939, 0.8128], ["O", 0.1768, 0.0825, 0.9655], ["Zr", 0.8418, 0.4672, 0.2629], ["Zr", 0.0279, 0.6978, 0.766], ["O", 0.654, 0.6136, 0.5533], ["Ti", 0.0464, 0.7802, 0.3669], ["O", 0.112, 0.4659, 0.0182], ["O", 0.3322, 0.3971, 0.922], ["Zr", 0.3089, 0.8266, 0.6036], ["Zr", 0.3646, 0.9642, 0.01], ["O", 0.8699, 0.0526, 0.6098], ["N", 0.422, 0.622, 0.8432], ["O", 0.8399, 0.3567, 0.1104], ["Zr", 0.2573, 0.5857, 0.9289], ["Ti", 0.8496, 0.9786, 0.7784], ["O", 0.9397, 0.7953, 0.4923], ["O", 0.2768, 0.5646, 0.3351], ["Ti", 0.5082, 0.6255, 0.7024], ["O", 0.5889, 0.0037, 0.4256], ["N", 0.1939, 0.318, 0.1865], ["O", 0.3539, 0.9981, 0.482], ["Ti", 0.556, 0.4775, 0.2267], ["Ti", 0.9382, 0.4468, 0.0002], ["Zr", 0.1271, 0.5117, 0.2142], ["Ti", 0.0048, 0.1353, 0.6161], ["Ti", 0.127, 0.384, 0.7034], ["Ti", 0.6876, 0.4196, 0.7805], ["O", 0.687, 0.354, 0.3058], ["O", 0.9804, 0.1459, 0.1818], ["N", 0.6546, 0.6006, 0.8114], ["O", 0.6701, 0.9918, 0.6981], ["Ti", 0.0794, 0.2215, 0.2843], ["O", 0.9977, 0.3122, 0.6313], ["N", 0.9474, 0.5649, 0.1438], ["Zr", 0.2033, 0.2875, 0.9916], ["N", 0.6752, 0.79, 0.9763], ["N", 0.5125, 0.44, 0.6581], ["O", 0.1212, 0.7213, 0.9416], ["O", 0.6453, 0.191, 0.1118], ["Ti", 0.4584, 0.1576, 0.5079], ["O", 0.5134, 0.9615, 0.1377], ["O", 0.3638, 0.6435, 0.5851], ["O", 0.1612, 0.7829, 0.6947], ["O", 0.1292, 0.7216, 0.2001], ["Zr", 0.4389, 0.9577, 0.3078], ["O", 0.9153, 0.8041, 0.2524], ["O", 0.3028, 0.9071, 0.2007], ["Zr", 0.6577, 0.4093, 0.5054], ["O", 0.0179, 0.283, 0.9506], ["O", 0.9049, 0.6097, 0.9146], ["O", 0.052, 0.9591, 0.3352], ["O", 0.1572, 0.0275, 0.6032], ["O", 0.3676, 0.2965, 0.4793], ["N", 0.0096, 0.065, 0.7851]]}, "run_times": ["r²SCAN and HSE06 on the channel's crystal in our DFT code (4 atoms): 11 s on 16 vCPUs (Intel Xeon).", "melt, quench and vibrations of the glass with PET-MAD, 6 runs (107 atoms): 2,692 to 2,924 s each on 4 vCPUs (AMD EPYC).", "r²SCAN relaxation of the glass in our DFT code, 6 runs (107 atoms): 212 to 533 s each on 16 vCPUs (AMD EPYC, Intel Xeon).", "levels of the glass in our DFT code, once with HSE06 and twice with dielectric-dependent PBE0, 6 runs (107 atoms): 325 to 610 s each on 16 vCPUs (AMD EPYC, Intel Xeon).", "melt and quench of the insulator on the channel with PET-MAD, 10 runs (289 atoms): 1,182 to 1,718 s each on 16 vCPUs (AMD EPYC).", "r²SCAN relaxation of the stack in our DFT code, 10 runs (379 atoms): 376 to 1,100 s each on 16 vCPUs (AMD EPYC, Intel Xeon)."]}